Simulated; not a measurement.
{"formula": "LaTa3O9", "space_group": "Pnma", "property": "point defect", "of": {"defect": "O vacancy", "site": ["O", "8d", 0.0271, 0.0327, 0.1565]}, "method": {"name": "r²SCAN supercell at one k-point, searched from several starting structures in PBEsol, corrected for its size, and set against HSE06's band edges", "program": "VASP 6.6.1, with our DFT code for the band edges and the permittivity, and pydefect 0.10.1 for the correction", "known_error": "Seven anion vacancies' levels were 0.6 eV from measured ones on average; formation energies were 0.5 eV off for Schottky and Frenkel pairs, nearly all in halides, and a like calculation of neutral oxygen vacancies was 0.8 eV off."}, "notes": ["The remaining notes are on the crystal's structure and ground state.", "In a wide-gap oxide of Ti, V, Nb, Ta, Mo or W, the gap in r²SCAN is typically 0 to 15% below the measured edge of absorption, by our tests."], "caution": "Some of these results are doubtful; see the notes after them.", "values": {"host_band_gap_eV": 4.29, "stable_charges": [2, 0], "transition_levels": [{"charges": "+2/0", "above_valence_band_eV": 3.62, "below_conduction_band_eV": 0.68}], "formation_energy_with_fermi_level_at_valence_band_top_eV": {"+2": -6.52, "0": 0.71}, "formation_energy_with_fermi_level_in_mid_gap_eV": -2.23, "growth_for_these_energies": {"favours_the_defect": "most", "chemical_potentials_from_elements_at_0_K_eV": {"O": -4.38}, "in_equilibrium_with": ["elemental Ta", "solid LaTaO₄ from the Materials Project"]}, "opposite_growth": {"chemical_potentials_from_elements_at_0_K_eV": {"O": -1.1}, "in_equilibrium_with": ["O₂ gas at 1000 K and 1 bar"], "adds_to_formation_energy_eV": 3.28}}, "structure": {"cell": {"a": 6.589, "b": 7.685, "c": 12.528}, "sites": [["La", "4c", 0.0486, 0.25, 0.5231], ["Ta", "4a", 0, 0, 0], ["Ta", "8d", 0.2188, 0.0022, 0.2836], ["O", "4c", 0.1918, 0.25, 0.3186], ["O", "4c", 0.2938, 0.25, 0.7959], ["O", "4c", 0.4364, 0.25, 0.5204], ["O", "8d", 0.0271, 0.0327, 0.1565], ["O", "8d", 0.0899, 0.017, 0.6657], ["O", "8d", 0.2165, 0.5278, 0.4568]], "relaxed_in": "r²SCAN", "starting_structure": "a measured one from the Crystallography Open Database"}, "ground_state": {"method": "r²SCAN", "program": "our DFT code", "energy_above_hull_meV_per_atom": 0, "magnetic_order": "none"}, "notes_on_the_results": {"notes": ["Charges from +2 to −2 were calculated, in a supercell of 104 atoms whose images lie 10.1 Å apart. There, at one mean-value k-point, away from Γ, VASP relaxed 15 defect structures with PBEsol, and then, with r²SCAN, the best at each charge that the defect held. A relaxation stops, often at its first step in the second functional, once it is predicted to gain under 4 meV more in the first or 8 meV in the second, and that gain is counted. One that runs out of steps may have up to 50 meV left. The size correction (after Kumagai and Oba) uses a static permittivity taken as 30 to over 200 by axis. In our DFT code's perturbation theory with r²SCAN a polar vibration is too near zero in frequency to fix the permittivity, and that vibration is taken as real and very soft. Of three sites it is on the one that is lowest at a charge of +2, by 1.45 and 1.48 eV in PBEsol. Its other charges were started only there, and on another site its levels may differ. Of the six sites that O has, only three were calculated.", "Aligned by the mean electrostatic potential, HSE06's valence-band top lies 0.69 eV below r²SCAN's, and its conduction-band bottom 0.33 eV above r²SCAN's, whose gap is 3.28 eV with the supercell's settings. These values leave out spin–orbit coupling, which narrows the ground state's gap by 0.03 eV. Unless it is said below, a deep level stays put while those edges move, so its depth changes by that edge's shift.", "The level (+2/0) takes more than one electron at once (negative U), and there the charge +1 lies 0.26 eV higher with its electron self-trapped (and its self-interaction taken out).", "At a charge of +2, one O atom nearby moves 2.1 Å, into the empty site (so that the vacancy is then on that atom's site), and then has 3 Ta at 2.05 to 2.16 Å. At a charge of 0, one O atom nearby moves 1.0 Å, to lie between two empty sites, and then has 2 Ta at 1.95 to 2.05 Å and 1 O at 2.35 Å.", "The following capture's numbers are only for information, and aren't settled, since one of its two states is never stable. At a charge of +1 the defect can capture a hole from the valence-band top, which frees 3.87 eV. The atoms then move, by 3.5 amu^½ Å in mass-weighted distance, and give 1.02 eV to phonons, so the emission peaks at 2.85 eV. Of that relaxation, 0.33 eV is the correction for the cell's size, mostly for the ions' polarisation beyond it. The motion and its forces are only those within the cell. By the forces that set off that motion, the phonons' mean energy is 62 meV, and so the Huang–Rhys factor is 16. That makes the band 0.60 eV wide at half its height in the cold, and 0.65 eV at 300 K. The two states' parabolas cross 2.0 eV up, which is the classical barrier to capture without light. Any error in HSE06's gap passes into these energies. This capture is at the level (+2/+1), 3.87 eV above the valence-band top and 0.42 eV below the conduction-band bottom. That isn't among the levels above, since the state at a charge of +1 misses being stable by 0.26 eV where it comes nearest. In that state the electron traps itself. It is shared by two Ta, which close from 3.66 to 3.50 Å and hold 36% and 22% of its orbital.", "With the Fermi level at the valence-band top, the formation energy is −2.65 eV at a charge of +1. By these runs that charge is never stable.", "O₂ is taken as no richer than at 1000 K and 1 bar, and all else is at 0 K. With the Fermi level less than 3.26 eV above the valence-band top its energy is below zero, so it would form until it had pushed the Fermi level back.", "At a charge of +2 the vacancy has moved from the site that is named to a neighbouring one, which may be of another kind. Only the nearest neighbours are listed, so longer bonds may be left out. In such a compound of Ta, HSE06's gap may be too wide as well as too narrow, and the levels' depths err with it. The edges' error also passes into the formation energies of charged states, and of those with a shallow or localised carrier.", "Another form of this crystal is 4 meV per atom lower, so this one may be unstable to a distortion that this supercell can't hold."]}, "run_times": {"this_property": ["Our DFT code, r²SCAN single point (52 atoms, 18 k-points): 13 s on 16 vCPUs (AMD EPYC).", "Our DFT code, HSE06 single point (52 atoms, 8 k-points): 3.9 min on 16 vCPUs (AMD EPYC).", "Our DFT code, r²SCAN single point with band energies (52 atoms, 32 k-points, bands at 4 k-points): 14 s on 16 vCPUs (AMD EPYC).", "Our DFT code, r²SCAN DFPT Γ-point phonons, permittivity and Born charges with their ground state (52 atoms, 18 k-points, further k-points of its own for the field's response): 5.3 min on 16 vCPUs (AMD EPYC).", "Our DFT code, r²SCAN DFPT Γ-point phonons with their ground state (52 atoms, 72 k-points): 11 min on 16 vCPUs (AMD EPYC).", "pydefect, finite-size charge corrections, 21 runs: 2 to 11 s each on 4 vCPUs, summing to 96 s.", "Its runs, timed or not, include those on the perfect crystal, and any on an element, but not those behind its hull of competing phases."]}}